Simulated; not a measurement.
{"capacitor": "A film of wurtzite AlN (0001), 8 cation planes thick, at the polar bulk's lattice, between Pt(111) electrodes, with 2/3 N added for each outermost cation at the top face", "model": "It's a periodic stack at 0 K, which starts as one domain with abrupt, coherent interfaces, though the search may move their outermost anions. One slab of the electrode joins the film's top to the next image's bottom, which shorts the capacitor. The cell's area is 25.0 Å², each plane has 3 of the film's cations, and the electrodes are strained onto it. Unless a change is named, the film starts stoichiometric, in whole bilayers. Polarisation is counted from the flat, layered form's, so it points to the metal-polar face.", "method": "Plane-wave PAW DFT in VASP 6.6.1 at 520 eV, with 6 irreducible k-points, Gaussian smearing of 0.15 eV and no spin. For each face the learned potential PET-MAD proposed structures, from a basin-hopping search of the registry and the outermost atoms' places, at one orientation of the electrode. Where it found several low ones, they were ranked by three DFT steps each, in a film of 6 cation planes whose middle was held as in the bulk. The whole stack's atoms and its third cell vector were then relaxed in r²SCAN+rVV10, with PET-MAD proposing the steps. Every other method is a single point on that structure. A barrier is the distance from the Fermi level to the film's band edge, extrapolated to its outermost cations along the straight line of the electrostatic potential at its middle's atoms, whose slope is the field. In a polar (001) fluorite that line is fitted with a tail from each face, which falls to 31% a plane, so its field is the one that the middle would have without the faces' distortions. r²SCAN+rVV10's edges are those of a crystal that repeats the film's middle, on a Γ-centred mesh and without spin–orbit coupling. Each other method's edges are those, moved by its difference from r²SCAN+rVV10 in the bulk. r²SCAN+rVV10, PBEsol, LDA and RPBE, whose gaps are too small, are each self-consistent in the whole stack, as is TASK, whose gap is wider. The values with HSE06's edges keep r²SCAN+rVV10's potential and Fermi level in the stack. The polarisation is the Berry phase of the crystal that repeats the middle, and the displacement field adds the electrons' response to the film's field, by PBEsol's optical permittivity. A layer's offset is null where it lacks a fifth or more of the bulk's anions. A contact is a pair within 1.2 times the sum of its covalent radii, and isn't a bond where anions lie between two metals.", "known_errors": "These ideal interfaces miss our marks against measured ones, which are rough, oxidised and full of defects. Our 52 barriers with HSE06's edges are a mean of 0.6 eV (28%) off, counting three that we couldn't calculate as wholly wrong, and their changes between electrodes 0.47 eV (94%), with 71% of signs right. In GaN the Fermi level always came out too near the valence band, by up to 1.2 eV. In our own tests, HSE06 in the whole stack differed from its edges alone by a mean of 0.15 eV, and by up to 0.7 (25%). An electrode twice as thick moved two stacks' barriers by up to 0.07 eV (3%), and Quantum ESPRESSO matched VASP's PBEsol barriers to a mean of 0.01 eV (under 1%). The barriers' changes on switching also miss our mark. Eight are a mean of 0.7 eV (130%) from measured ones, which is worse than guessing no change. SrRuO₃'s screening length on BaTiO₃ is 2.1 and 3.4 times two measured ones. An electrode twice as thick moved two stacks' changes by 0.05 eV (14 and 10%). The four built-in voltages that we checked against measurements were a mean of 1.3 V (about 190%) off, and two had the wrong sign. These energies have no measured values to be checked against. Faces of nearly the same energy can have very different barriers, and the search can miss a lower one. Between HfO₂, Hf₀.₅Zr₀.₅O₂ and ZrO₂ on one electrode, beyond the usual shift between those films, 30% of the barriers differed by over 0.25 eV (14% of their mean), and the worst by 2.5 eV, which can reverse the change on switching. So such a difference may come from the face that was found, and not from the film or electrode.", "numerical_checks": {"polarised_upwards": "The relaxation took 4 DFT points, and left a largest force of 0.017 eV/Å. A single point with spin ended with no moment over 0.05 µB. A finer k-mesh moves PBEsol's barriers by up to 0.019 eV (0.4% of its gap), and the voltage across the film from -0.206 to -0.220 V (by 7%).", "polarised_downwards": "The relaxation took 16 DFT points, and left a largest force of 0.016 eV/Å. A single point with spin ended with no moment over 0.05 µB. A finer k-mesh moves PBEsol's barriers by up to 0.041 eV (1.0% of its gap), and the voltage across the film from 0.307 to 0.275 V (by 10%)."}, "doubts": ["Some of these results are doubtful; see the notes after them."], "the_film's_bulk": {"lattice": "stress-free", "atoms_in_its_cell": 4, "that_cell's_r²SCAN+rVV10_edges_A": [3.101, 3.101, 4.968], "angles_deg": [90.0, 90.0, 120.0], "gaps_eV": {"r²SCAN+rVV10": 4.93, "PBEsol": 4.22, "LDA": 4.32, "RPBE": 4.34, "TASK": 6.01, "HSE06": 5.67}, "the_polar_phase's_r²SCAN+rVV10_polarisation_across_the_film_uC_per_cm2": 135.2, "its_PBEsol_optical_permittivity": 4.7}, "the_electrodes": {"crystal": "fcc Pt", "face": "Pt(111)", "r²SCAN+rVV10_bulk_a_b_c_A": [3.935, 3.935, 3.935], "principal_strains_to_fit_the_film_percent": [-3.5, -3.5], "atomic_planes": 5, "atoms_in_its_first_plane": {"Pt": 4}}, "on_switching": {"about": "Each polarity has its own lowest interfaces, so these include any change in their bonding or registry, which a real electrode may not follow. The effective screening length is ε₀ times the barrier's change over the displacement field's, and is negative where that bonding outweighs the imperfect screening.", "the_bottom_electrode": {"electron_barrier_with_the_polarisation_pointing_away_less_towards_it_eV": {"r²SCAN+rVV10": 0.01, "PBEsol": 0.02, "LDA": 0.05, "RPBE": 0.01, "TASK": -0.01, "the_methods_agree_in_sign": "too close to tell", "PBEsol_on_a_finer_k-mesh": -0.03}, "r²SCAN+rVV10_effective_screening_length_A": 0.0}, "the_top_electrode": {"electron_barrier_with_the_polarisation_pointing_away_less_towards_it_eV": {"r²SCAN+rVV10": 0.48, "PBEsol": 0.49, "LDA": 0.48, "RPBE": 0.52, "TASK": 0.52, "the_methods_agree_in_sign": "yes", "PBEsol_on_a_finer_k-mesh": 0.52}, "r²SCAN+rVV10_effective_screening_length_A": 0.016}, "built-in_voltage_as_the_top's_electron_barrier_less_the_bottom's_interpolated_to_no_displacement_field_V": {"r²SCAN+rVV10": 0.01, "PBEsol": 0.05, "LDA": 0.05, "RPBE": 0.05, "TASK": 0.0, "the_methods_agree_in_sign": "too close to tell"}, "mean_of_the_two_electron_barriers_upwards_less_downwards_eV": {"r²SCAN+rVV10": -0.24, "PBEsol": -0.24, "LDA": -0.22, "RPBE": -0.25, "TASK": -0.26, "the_methods_agree_in_sign": "yes"}, "energy_polarised_upwards_less_downwards_J_per_m2": {"r²SCAN+rVV10": -1.33, "PBEsol": -0.94, "LDA": -1.2, "RPBE": -0.28, "the_methods_agree_in_sign": "yes", "PBEsol_on_a_finer_k-mesh": -0.92}, "r²SCAN+rVV10_voltage_on_the_top_electrode_that_would_make_both_equally_stable_to_first_order_V": 0.5}, "what_the_change_does": {"about": "These are against the same capacitor with no change. The changed face was searched afresh, so they include any change in its reconstruction or registry, which can outweigh a small change's own effect. The N comes from N₂ at 0 K, with no zero-point energy or correction of the molecule's binding.", "without_the_change": "It stays polar, with 100% of the bulk's polarisation across its middle.", "polarised_upwards": {"outcome": "It stays polar, with 100% of the bulk's polarisation across its middle.", "shift_of_the_top's_electron_barrier_eV": {"r²SCAN+rVV10": -0.2, "PBEsol": -0.16, "LDA": -0.14, "RPBE": -0.17, "TASK": -0.25, "the_methods_agree_in_sign": "yes"}, "energy_of_the_change_eV_for_each_atom_added": {"r²SCAN+rVV10": 0.86, "PBEsol": 0.96, "LDA": 0.63, "RPBE": 1.35, "the_methods_agree_in_sign": "yes", "PBEsol_on_a_finer_k-mesh": 0.97}}, "polarised_downwards": {"outcome": "It stays polar, with 99% of the bulk's polarisation across its middle.", "shift_of_the_top's_electron_barrier_eV": {"r²SCAN+rVV10": 0.27, "PBEsol": 0.31, "LDA": 0.29, "RPBE": 0.33, "TASK": 0.28, "the_methods_agree_in_sign": "yes"}, "energy_of_the_change_eV_for_each_atom_added": {"r²SCAN+rVV10": 1.9, "PBEsol": 1.69, "LDA": 1.57, "RPBE": 1.57, "the_methods_agree_in_sign": "yes", "PBEsol_on_a_finer_k-mesh": 1.68}}}, "polarised_upwards": {"outcome": "It stays polar, with 100% of the bulk's polarisation across its middle.", "between_the_outermost_cation_planes_A": 17.4, "barriers_at_the_bottom_and_top_eV": {"HSE06's edges on r²SCAN+rVV10's line-up": {"for_electrons": [3.6, 3.37], "for_holes": [2.07, 2.3]}, "r²SCAN+rVV10": {"for_electrons": [3.5, 3.27], "for_holes": [1.42, 1.65]}, "PBEsol": {"for_electrons": [3.0, 2.79], "for_holes": [1.22, 1.42]}, "LDA": {"for_electrons": [3.11, 2.89], "for_holes": [1.2, 1.42]}, "RPBE": {"for_electrons": [3.06, 2.85], "for_holes": [1.27, 1.49]}, "TASK": {"for_electrons": [4.41, 4.15], "for_holes": [1.59, 1.85]}, "PBEsol_on_a_finer_k-mesh": {"for_electrons": [2.99, 2.77], "for_holes": [1.22, 1.44]}}, "upward_field_in_the_film_MV_per_cm": {"r²SCAN+rVV10": -1.3, "PBEsol": -1.2, "LDA": -1.3, "RPBE": -1.2, "TASK": -1.5}, "r²SCAN+rVV10_in_the_middle": {"upward_polarisation_of_its_structure_at_no_field_uC_per_cm2": 134.6, "upward_displacement_field_uC_per_cm2": 134.0, "strain_across_the_film_percent": 0.0}, "r²SCAN+rVV10_cation_planes_from_the_bottom": {"height_A": [0.0, 2.49, 4.97, 7.46, 9.94, 12.42, 14.91, 17.4], "cations'_offset_above_their_layer's_anions_A": [0.51, 0.58, 0.58, 0.58, 0.58, 0.59, 0.58, 0.59], "that_offset_in_the_bulk_A": [0.59, 0.59, 0.59, 0.59, 0.59, 0.59, 0.59, 0.59], "states_at_the_Fermi_level_per_eV_and_cation": [0.0065, 0.0011, 0.00013, 1.7e-05, 1.4e-05, 0.00013, 0.00077, 0.0055], "cations'_mean_Bader_charge_e": [2.4, 2.4, 2.4, 2.4, 2.4, 2.4, 2.4, 2.38]}, "r²SCAN+rVV10_interfaces": {"bottom": {"outermost_cations_to_the_electrode's_first_plane_A": 2.63, "that_plane's_buckling_A": 0.34, "outermost_non-metals'_heights_beyond_those_cations_A": {"N": [0.5, 0.5, 0.52]}, "contacts_from_the_film_to_the_electrode": [{"pair": "N–Pt", "per_nm2": 12.0, "shortest_and_mean_A": [2.15, 2.17]}, {"pair": "Al–Pt", "per_nm2": 28.0, "shortest_and_mean_A": [2.76, 3.0]}], "Bader_charge_of_the_electrode's_nearer_half_e_per_nm2": 1.22, "outermost_non-metals'_mean_Bader_charges_e": {"N": -1.95}, "search": "PET-MAD relaxed 192 structures, and DFT tried 2. In J/m² over the chosen one they had 0.00, 0.04 in r²SCAN+rVV10, roughly, and 0.00, 0.05 on PET-MAD."}, "top": {"outermost_cations_to_the_electrode's_first_plane_A": 2.98, "that_plane's_buckling_A": 1.1, "outermost_non-metals'_heights_beyond_those_cations_A": {"N": [-0.63, -0.57, -0.57, 1.84, 1.85]}, "contacts_from_the_film_to_the_electrode": [{"pair": "N–Pt", "per_nm2": 24.0, "shortest_and_mean_A": [1.99, 2.03]}, {"pair": "Al–Pt", "per_nm2": 8.0, "shortest_and_mean_A": [2.6, 2.74]}], "Bader_charge_of_the_electrode's_nearer_half_e_per_nm2": 1.64, "outermost_non-metals'_mean_Bader_charges_e": {"N": -1.85}, "search": "Of 192 structures relaxed on PET-MAD, no other was distinct and low enough to try in DFT."}}, "r²SCAN+rVV10_structure": {"formula": "N26Al24Pt20", "cell_A": [[0.0, 5.371, 0.0], [-4.651, 2.685, 0.0], [2.611, 0.233, 33.026]], "atoms_x_y_z_A": "Pt -1.87 5.96 -5.17; Pt -4.25 4.60 -5.08; Pt -1.87 3.30 -5.00; Pt -4.17 7.31 -4.99; Pt -3.03 5.29 -2.87; Pt -0.82 1.21 -2.57; Pt -3.07 2.72 -2.55; Pt -0.61 3.88 -2.54; N -1.45 0.84 -0.52; N -3.05 3.43 -0.50; N -0.01 3.53 -0.50; Al -3.05 5.29 -0.11; Al -4.61 7.97 0.06; Al -1.51 2.60 0.06; N -3.05 5.29 1.84; N -4.61 7.97 1.94; N -1.51 2.60 1.94; Al -3.06 3.51 2.49; Al -4.59 6.18 2.49; Al -1.52 6.17 2.50; N -1.51 6.17 4.39; N -3.06 3.50 4.39; N -4.60 6.17 4.39; Al -4.61 7.97 4.97; Al -1.51 2.60 4.97; Al -3.06 5.28 4.99; N -4.61 7.97 6.87; N -1.51 2.60 6.87; N -3.06 5.28 6.88; Al -1.50 6.18 7.46; Al -3.06 3.49 7.46; Al -4.61 6.18 7.46; N -1.50 6.18 9.36; N -3.05 3.49 9.36; N -4.61 6.18 9.36; Al -4.60 7.97 9.94; Al -1.50 2.60 9.94; Al -3.05 5.28 9.94; N -3.05 5.28 11.83; N -4.60 7.97 11.84; N -1.50 2.60 11.85; Al -3.05 3.50 12.42; Al -1.50 6.17 12.43; Al -4.60 6.18 12.43; N -3.05 3.50 14.31; N -1.50 6.17 14.32; N -4.59 6.18 14.33; Al -1.50 2.60 14.89; Al -4.59 7.98 14.92; Al -3.05 5.28 14.92; N -1.51 2.61 16.76; N -4.59 7.98 16.83; N -3.05 5.28 16.83; Al -1.51 6.20 17.37; Al -4.62 6.18 17.37; Al -3.04 3.50 17.45; N -0.20 3.46 19.23; N -1.59 1.07 19.25; Pt -2.11 2.98 19.82; Pt -4.38 4.27 19.89; Pt -4.27 7.13 20.86; Pt -2.12 5.47 20.91; Pt -1.33 1.52 23.12; Pt -3.64 2.87 23.13; Pt -3.67 5.53 23.14; Pt -1.33 4.18 23.14; Pt -2.72 4.06 25.52; Pt -0.39 5.39 25.53; Pt -0.40 2.71 25.55; Pt -2.72 6.74 25.60"}}, "polarised_downwards": {"outcome": "It stays polar, with 99% of the bulk's polarisation across its middle.", "between_the_outermost_cation_planes_A": 17.4, "barriers_at_the_bottom_and_top_eV": {"HSE06's edges on r²SCAN+rVV10's line-up": {"for_electrons": [3.59, 3.84], "for_holes": [2.07, 1.82]}, "r²SCAN+rVV10": {"for_electrons": [3.5, 3.75], "for_holes": [1.42, 1.17]}, "PBEsol": {"for_electrons": [2.98, 3.28], "for_holes": [1.23, 0.93]}, "LDA": {"for_electrons": [3.06, 3.37], "for_holes": [1.25, 0.94]}, "RPBE": {"for_electrons": [3.05, 3.36], "for_holes": [1.28, 0.97]}, "TASK": {"for_electrons": [4.41, 4.67], "for_holes": [1.59, 1.33]}, "PBEsol_on_a_finer_k-mesh": {"for_electrons": [3.02, 3.29], "for_holes": [1.19, 0.92]}}, "upward_field_in_the_film_MV_per_cm": {"r²SCAN+rVV10": 1.4, "PBEsol": 1.8, "LDA": 1.8, "RPBE": 1.8, "TASK": 1.5}, "r²SCAN+rVV10_in_the_middle": {"upward_polarisation_of_its_structure_at_no_field_uC_per_cm2": -134.4, "upward_displacement_field_uC_per_cm2": -133.8, "strain_across_the_film_percent": 0.0}, "r²SCAN+rVV10_cation_planes_from_the_bottom": {"height_A": [0.0, 2.53, 5.01, 7.49, 9.97, 12.46, 14.94, 17.4], "cations'_offset_above_their_layer's_anions_A": [-0.63, -0.58, -0.58, -0.58, -0.58, -0.58, -0.58, -0.58], "that_offset_in_the_bulk_A": [-0.59, -0.59, -0.59, -0.59, -0.59, -0.59, -0.59, -0.59], "states_at_the_Fermi_level_per_eV_and_cation": [0.0081, 0.0035, 0.00044, 8.9e-05, 1.7e-05, 1.6e-05, 9.8e-05, 0.00056], "cations'_mean_Bader_charge_e": [2.35, 2.4, 2.4, 2.4, 2.4, 2.4, 2.4, 2.38]}, "r²SCAN+rVV10_interfaces": {"bottom": {"outermost_cations_to_the_electrode's_first_plane_A": 2.37, "that_plane's_buckling_A": 0.12, "outermost_non-metals'_heights_beyond_those_cations_A": {"N": [-0.63, -0.63, -0.62]}, "contacts_from_the_film_to_the_electrode": [{"pair": "Al–Pt", "per_nm2": 24.0, "shortest_and_mean_A": [2.54, 2.73]}], "Bader_charge_of_the_electrode's_nearer_half_e_per_nm2": -6.85, "outermost_non-metals'_mean_Bader_charges_e": {"N": -2.35}, "search": "PET-MAD relaxed 192 structures, and DFT tried 2. In J/m² over the chosen one they had 0.00, 0.01 in r²SCAN+rVV10, roughly, and 0.00, 0.01 on PET-MAD."}, "top": {"outermost_cations_to_the_electrode's_first_plane_A": 5.13, "that_plane's_buckling_A": 0.09, "outermost_non-metals'_heights_beyond_those_cations_A": {"N": [0.55, 0.55, 0.64, 1.9, 3.02]}, "contacts_from_the_film_to_the_electrode": [{"pair": "N–Pt", "per_nm2": 4.0, "shortest_and_mean_A": [2.05, 2.05]}], "bonds_between_non-metals": [{"pair": "N–N", "per_nm2": 8.0, "shortest_and_mean_A": [1.12, 1.19]}], "Bader_charge_of_the_electrode's_nearer_half_e_per_nm2": 0.71, "outermost_non-metals'_mean_Bader_charges_e": {"N": -1.13}, "search": "PET-MAD relaxed 192 structures, and DFT tried 4. In J/m² over the chosen one they had 0.00, 0.01, 0.00, 0.01 in r²SCAN+rVV10, roughly, and -0.00, -0.00, 0.00, 0.00 on PET-MAD."}}, "r²SCAN+rVV10_structure": {"formula": "N26Al24Pt20", "cell_A": [[0.0, 5.371, 0.0], [-4.651, 2.685, 0.0], [-1.173, 3.05, 34.57]], "atoms_x_y_z_A": "Pt -2.43 5.16 -7.27; Pt -0.10 1.13 -7.26; Pt -2.41 2.48 -7.22; Pt -0.09 3.83 -7.22; Pt -3.58 4.52 -4.85; Pt -1.24 5.87 -4.85; Pt -1.26 3.19 -4.83; Pt -3.57 7.20 -4.82; Pt -0.40 1.79 -2.40; Pt -0.44 4.47 -2.40; Pt -2.75 5.84 -2.38; Pt -2.75 3.13 -2.28; Al -2.74 6.87 -0.01; Al -4.28 4.15 0.00; Al -1.20 4.15 0.01; N -2.74 5.06 0.62; N -4.30 7.74 0.63; N -1.19 2.37 0.63; Al -2.74 5.06 2.52; Al -4.29 7.74 2.53; Al -1.19 2.37 2.53; N -2.74 6.84 3.11; N -1.19 4.16 3.11; N -4.29 4.16 3.11; Al -2.74 6.84 5.01; Al -1.19 4.15 5.01; Al -4.29 4.15 5.01; N -4.29 7.73 5.59; N -2.74 5.05 5.59; N -1.19 2.36 5.59; Al -4.29 7.73 7.49; Al -2.74 5.05 7.49; Al -1.19 2.36 7.49; N -2.74 6.84 8.07; N -1.19 4.15 8.07; N -4.29 4.15 8.07; Al -2.74 6.83 9.97; Al -1.19 4.15 9.97; Al -4.30 4.15 9.97; N -4.29 7.73 10.56; N -2.75 5.05 10.56; N -1.19 2.36 10.56; Al -4.29 7.73 12.45; Al -2.75 5.05 12.46; Al -1.20 2.36 12.46; N -1.20 4.15 13.02; N -2.75 6.84 13.05; N -4.30 4.15 13.05; Al -1.20 4.15 14.91; Al -2.75 6.84 14.95; Al -4.30 4.15 14.95; N -4.32 7.72 15.52; N -2.73 5.04 15.52; N -1.20 2.39 15.52; Al -2.91 5.14 17.40; Al -1.20 2.18 17.40; Al -4.14 2.46 17.41; N -2.75 6.84 17.95; N -4.30 4.16 17.95; N -1.20 4.16 18.05; N -1.22 4.15 19.30; N -1.26 4.14 20.42; Pt -1.13 4.23 22.47; Pt -3.47 2.88 22.53; Pt -3.48 5.55 22.56; Pt -1.15 1.53 22.56; Pt -0.12 4.85 24.90; Pt -2.41 3.52 24.94; Pt -2.42 6.22 24.97; Pt -0.07 2.17 24.98"}}, "notes_on_the_results": {"doubts": ["With the film polarised upwards, the bottom electrode's planes 1 and 2, counted from the film, slid over the next by up to 0.8 Å, out of its crystal's stacking.", "With the film polarised upwards, the top electrode's plane 1, counted from the film, rearranged, with atoms 0.5 Å (rms) from its crystal's sites.", "With the film polarised downwards, the bottom electrode's plane 2, counted from the film, slid over the next by 0.8 Å, out of its crystal's stacking.", "With the film polarised downwards, the top electrode's planes 1 and 2, counted from the film, slid over the next by up to 0.8 Å, out of its crystal's stacking.", "In the capacitor that it's compared with, the bottom electrode's planes 1 and 2, counted from the film, slid over the next by up to 0.8 Å, out of its crystal's stacking.", "In the capacitor that it's compared with, the top electrode's plane 2, counted from the film, slid over the next by 0.7 Å, out of its crystal's stacking."]}, "run_times": ["r²SCAN+rVV10 relaxation of the film's bulk crystal in VASP (4 atoms): 126 s on 32 vCPUs (AMD EPYC).", "r²SCAN+rVV10, PBEsol, LDA, RPBE, TASK band edges of the film's bulk crystal in VASP (4 atoms): 22 s on 32 vCPUs (AMD EPYC).", "HSE06 band edges of the film's bulk crystal in VASP (4 atoms): 49 s on 32 vCPUs (AMD EPYC).", "r²SCAN+rVV10 Berry phases and PBEsol optical permittivity of the film's bulk crystal in VASP (4 atoms): 206 s on 32 vCPUs (Intel Xeon).", "r²SCAN+rVV10 relaxation of an electrode's bulk crystal in VASP (4 atoms): 309 s on 16 vCPUs (AMD EPYC).", "r²SCAN+rVV10 relaxation and single points of a molecule in VASP (2 atoms): 178 s on 16 vCPUs (AMD EPYC).", "search for an interface's structure with the learned potential PET-MAD, 4 runs (44 to 46 atoms): 259 to 323 s each on 32 vCPUs (AMD EPYC).", "first relaxation of a capacitor with the learned potential PET-MAD, 10 runs (56 to 70 atoms): 11 to 21 s each on 8 vCPUs (AMD EPYC, Intel Xeon).", "r²SCAN+rVV10 relaxation of a capacitor in VASP, with steps from PET-MAD, 11 runs (56 to 70 atoms): 505 to 3,277 s each on 32 vCPUs (AMD EPYC, Intel Xeon).", "r²SCAN+rVV10 single point of a capacitor in VASP, with Bader charges by critic2, 3 runs (68 to 70 atoms): 263 to 388 s each on 32 vCPUs (AMD EPYC).", "PBEsol, LDA, RPBE single points of a capacitor in VASP, 3 runs (68 to 70 atoms): 241 to 285 s each on 32 vCPUs (AMD EPYC, Intel Xeon).", "PBEsol single point of a capacitor in VASP, 3 runs (68 to 70 atoms): 287 to 358 s each on 32 vCPUs (AMD EPYC).", "r²SCAN+rVV10 single point of a capacitor with spin in VASP, 3 runs (68 to 70 atoms): 526 to 741 s each on 32 vCPUs (AMD EPYC).", "TASK single point of a capacitor in VASP, 3 runs (68 to 70 atoms): 222 to 369 s each on 32 vCPUs (AMD EPYC, Intel Xeon).", "r²SCAN+rVV10 band edges and Berry phase of a crystal that repeats the film's middle in VASP, 3 runs (4 atoms): 48 to 57 s each on 32 vCPUs (AMD EPYC, Intel Xeon)."]}